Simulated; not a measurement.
{"title": "Dissociative adsorption, on bare Pt(111): W(CO)₆ dissociates at its bond to CO", "sort": "dissociative adsorption", "process": "Steps of this sort occur in chemical vapour and atomic layer deposition. These molecules and this surface are one of many combinations that were calculated for comparison, and need not be a working process.", "equation": "W(CO)₆ → W(CO)₅* + CO*", "notation": "A star marks what is bound to the surface. CO is carbonyl.", "surface": "bare Pt(111)", "molecules": ["W(CO)₆, hexacarbonyltungsten"], "series": [{"series": "on several surfaces: W(CO)₆ dissociates at its bond to CO", "what_changes": "the surface", "here": "bare Pt(111)"}, {"series": "on bare Pt(111): M(CO)₆ dissociates at its bond to CO", "what_changes": "the central atom M", "here": "W"}, {"series": "on bare Pt(111): WL₆ dissociates at its bond to L", "what_changes": "the ligand L", "here": "CO"}, {"series": "on bare Pt(111): W(CO)₆ loses one CO after another, the first as it arrives from the gas", "what_changes": "the number of ligands already lost", "here": 0}], "method": {"slab": "The slab was cut from the bulk crystal, with 4 atomic layers. The lowest 2 are held at the bulk's places. The cell has r²SCAN+rVV10's own lattice constants. For this record DFT relaxed all but the 32 held atoms of the slab's 64 (Pt₆₄), in a periodic cell of 11.10 by 11.10 Å at 120° (1.07 nm²) that is 25 Å high.", "dft": "Plane-wave PAW DFT in our DFT code, with a cutoff of 570 eV (around which the plane waves fade out), a 3×3 mesh of k-points centred on Γ, Gaussian smearing of 0.2 eV and a dipole correction. Each gas is one molecule in a box, at the same cutoff. Structures were converged on r²SCAN+rVV10's own forces, to 0.03 eV/Å unless a doubt says otherwise, by our optimiser, in which a learned potential only chooses the next point. Each energy is then a single point with a search for lower electronic states, magnetic ones included. The values in rev-vdW-DF2 and RPBE are such single points on r²SCAN+rVV10's structures, and not those methods' own minima or saddles. RPBE has no dispersion term, so can put a state that dispersion binds, as it does a large adsorbed molecule, far too high.", "search": "Paths were searched with the potential PET-MAD (PET-MAD-S 1.6, learned from r²SCAN without spin), with D3(BJ) added. From 6 choices of reacting atoms it relaxed 224 poses with the bonds half made, tried to climb from 34 of them to saddles, and drove the bonds from 20 other starts, and found 49 paths, repeats included. The choices were of these sorts: over one Pt atom; with the molecule's W brought to a Pt atom bonded to nine Pt, and its C to a Pt atom bonded to nine Pt; with only the ligand brought to a Pt atom bonded to nine Pt. A second learned potential made 159 further searches for saddles and relaxed 200 poses of the adsorbed gas. 7 of the lowest paths were then tried in DFT. The record gives one that runs downhill from the gas if there is one, and otherwise the lowest, preferring those without side reactions. Each saddle has a negative curvature in DFT, and was followed down on both sides. A lower path, or another reaction altogether, may exist. Any barrier between the gas and the path's start wasn't searched for in DFT.", "zero_point_terms": "They are harmonic, from the vibrations of 14 atoms at and around the reacting bonds, with all the others held. Each is for r²SCAN+rVV10's own states, and needn't suit a method whose value is between others.", "warnings": "The optimiser's points go through the program's interface for dynamics, which can warn of a trajectory's energy whenever the search jumps to an unrelated structure. A real change of electronic state at a given structure shows against its single point, and is then listed as a doubt."}, "known_errors": ["This sort of step missed our check against measurements. Against 10 barriers from the gas to the dissociation of H₂, CH₄ and NH₃ on elemental metals, derived from experiments, r²SCAN+rVV10 was off by 0.34 eV on average (55% of their mean size), and too low in 9. Of 24 differences over 0.3 eV between those cases, r²SCAN+rVV10 had the right sign in 24, and was off by 0.26 eV (35%) on average. Most of the references are for a rigid face, where ours relaxes. That of H₂ on Ru is on the way in from the gas, where ours is a later saddle. No precursor was checked.", "In 97 random steps of this kind, searched with one potential, a second search with twice the tries found a path more than 0.1 eV lower, or one with no barrier, in 16, where barriers averaged 0.9 eV. Three slower ones hadn't ended, and neither search can find a mechanism that wasn't among its routes.", "On our structures, mostly of non-metals, VASP's single points repeated 133 of r²SCAN+rVV10's barriers to 0.008 eV on average (1% of their mean size), and 159 reaction energies to 0.012 eV (1%). A finer k-mesh moved such values by under 0.01 eV on average (under 1%), and by 0.17 eV at most.", "Energies are electronic ones, extrapolated to no smearing, with no zero-point, thermal or entropy terms and no spin–orbit coupling. They hold for this slab and coverage, and the slab's size wasn't varied for this case."], "doubts": ["Some of these results are doubtful; see the notes after them."], "reacting_bonds": {"site_and_mechanism": "with only the ligand brought to a Pt atom bonded to nine Pt", "bonds_to_break": ["W65–C66"], "pairs_that_the_search_drew_together": ["C66–Pt60"]}, "outcome": "One saddle was found on the path.", "values": [{"quantity": "barrier", "definition": "The energy of the saddle less that of the path's start.", "eV": {"r²SCAN+rVV10": 0.07, "rev-vdW-DF2": 0.1, "RPBE": 0.1}, "agreement": "The slab's 2 methods with dispersion span 0.03 eV.", "zero_point_term_to_add_eV": {"r²SCAN+rVV10": -0.01}}, {"quantity": "saddle's energy from the gas", "definition": "The energy of the saddle less that of the reactants apart. It's negative where the saddle lies below the gas's level.", "eV": {"r²SCAN+rVV10": -2.72, "rev-vdW-DF2": -2.0, "RPBE": 0.04}, "agreement": "The slab's 2 methods with dispersion agree on the sign, and span 0.72 eV, or 26% of r²SCAN+rVV10's value. RPBE, without dispersion, has the opposite sign to r²SCAN+rVV10.", "zero_point_term_to_add_eV": {"r²SCAN+rVV10": -0.01}}, {"quantity": "reverse barrier", "definition": "The energy of the saddle less that of the path's end.", "eV": {"r²SCAN+rVV10": 1.1, "rev-vdW-DF2": 1.12, "RPBE": 1.03}, "agreement": "The slab's 2 methods with dispersion span 0.02 eV, or 2% of r²SCAN+rVV10's value.", "zero_point_term_to_add_eV": {"r²SCAN+rVV10": 0.03}}, {"quantity": "adsorption energy", "definition": "The energy of the path's start less that of the reactants apart. It's negative where the gas binds, before it reacts. Only places near the reacting sites were searched.", "eV": {"r²SCAN+rVV10": -2.79, "rev-vdW-DF2": -2.11, "RPBE": -0.06}, "agreement": "The slab's 2 methods with dispersion agree on the sign, and span 0.68 eV, or 24% of r²SCAN+rVV10's value. RPBE, without dispersion, has the same sign as r²SCAN+rVV10.", "zero_point_term_to_add_eV": {"r²SCAN+rVV10": 0.0}}, {"quantity": "reaction energy", "definition": "The energy of the path's end less that of the reactants apart. It's negative where the step releases energy. The product is the minimum in which this path ends, and may not be the lowest.", "eV": {"r²SCAN+rVV10": -3.82, "rev-vdW-DF2": -3.12, "RPBE": -0.98}, "agreement": "The slab's 2 methods with dispersion agree on the sign, and span 0.70 eV, or 18% of r²SCAN+rVV10's value. RPBE, without dispersion, has the same sign as r²SCAN+rVV10.", "zero_point_term_to_add_eV": {"r²SCAN+rVV10": -0.04}}, {"quantity": "reaction energy to the lowest product found", "definition": "The same equation's energy, to the lowest product of a separate search over sites and conformers, which a learned potential proposed and DFT relaxed. No path to that product was calculated. This case's series take this value. Its route or site, before it relaxed: with only the ligand brought to a Pt atom bonded to nine Pt. In it C66 is bonded to O67, Pt59, Pt64 and Pt60.", "eV": {"r²SCAN+rVV10": -4.03, "rev-vdW-DF2": -3.3, "RPBE": -1.04}, "agreement": "The slab's 2 methods with dispersion agree on the sign, and span 0.73 eV, or 18% of r²SCAN+rVV10's value. RPBE, without dispersion, has the same sign as r²SCAN+rVV10."}], "rate_constants": {"about": "log₁₀ of rates in s⁻¹ over one saddle at one site, by harmonic transition-state theory. Each takes its method's energies, and r²SCAN+rVV10's quantum vibrations of the atoms that the zero-point terms cover, with those under 50 cm⁻¹ raised to that. The spread is that of the methods with dispersion. It isn't the whole error, since tunnelling, other paths, anharmonic motion and the other atoms' entropy are left out. None is given where a barrier is too low for the theory, or from a molecule that the method binds by under 3kT. They haven't been checked against measurements, and aren't rates of growth or etching.", "tables": [{"of": "From the path's start over the saddle. The molecule can desorb instead, so this doesn't rank gases by how readily they react.", "rates": [{"celsius": 100, "log10_per_second": {"r²SCAN+rVV10": 11.8, "rev-vdW-DF2": 11.3, "RPBE": null}, "spread_in_decades": 0.5}, {"celsius": 200, "log10_per_second": {"r²SCAN+rVV10": 12.0, "rev-vdW-DF2": 11.6, "RPBE": null}, "spread_in_decades": 0.4}, {"celsius": 300, "log10_per_second": {"r²SCAN+rVV10": 12.1, "rev-vdW-DF2": 11.8, "RPBE": null}, "spread_in_decades": 0.3}, {"celsius": 400, "log10_per_second": {"r²SCAN+rVV10": 12.2, "rev-vdW-DF2": 12.0, "RPBE": null}, "spread_in_decades": 0.2}]}, {"of": "Backwards from the path's end over the saddle.", "rates": [{"celsius": 100, "log10_per_second": {"r²SCAN+rVV10": -2.6, "rev-vdW-DF2": -2.9, "RPBE": -1.7}, "spread_in_decades": 0.3}, {"celsius": 200, "log10_per_second": {"r²SCAN+rVV10": 0.6, "rev-vdW-DF2": 0.3, "RPBE": 1.3}, "spread_in_decades": 0.3}, {"celsius": 300, "log10_per_second": {"r²SCAN+rVV10": 2.7, "rev-vdW-DF2": 2.5, "RPBE": 3.3}, "spread_in_decades": 0.2}, {"celsius": 400, "log10_per_second": {"r²SCAN+rVV10": 4.1, "rev-vdW-DF2": 3.9, "RPBE": 4.6}, "spread_in_decades": 0.2}]}]}, "states": {"about": "All of these are r²SCAN+rVV10's, unless a key names another method. An atom's number is its place in the cell, and a bonded neighbour is any atom within about 1.3 times the sum of the covalent radii, which at a saddle can be a mere contact. Energies count from the surface before the step, with any arriving gas far away. An imaginary wavenumber is from DFT's curvature along a direction that the optimiser's model gave, so its size is a lower limit. Stiff vibrations are the harmonic ones above 1300 cm⁻¹, of the atoms around the reacting bonds alone. Where a molecule has no bound empty level, its LUMO is a state of its box. A d band's centre is taken from 10 eV below the Fermi level to 5 eV above. The dipole is the whole cell's, and is positive where its positive end is on top.", "in_order": [{"state": "the surface before the step", "is": "a minimum", "bonded_neighbours_Å": {"Pt60": "9 Pt at 2.77 to 2.79"}, "bader_charges_e": {"Pt60": -0.05}, "work_function_eV": 5.82, "d_band_centres_from_the_fermi_level_eV": {"Pt60": -2.43}, "dipole_e_Å": 0.0}, {"state": "the arriving gas", "is": "a molecule of WC₆O₆", "lengths_Å": {"W65–C66": 2.05}, "stiff_vibrations_per_cm": [2039, 2039, 2040, 2065, 2066, 2168], "bonded_neighbours_Å": {"W65": "C74 2.05, C72 2.05, C66 2.05, C76 2.05, C70 2.05, C68 2.05", "C66": "O67 1.14, W65 2.05"}, "bader_charges_e": {"W65": 1.63, "C66": 0.9}, "homo_lumo_gap_eV": {"r²SCAN+rVV10": 3.85}}, {"state": "the path's start", "is": "a minimum", "energy_eV": -2.79, "lengths_Å": {"W65–C66": 2.28, "C66–Pt60": 1.95}, "stiff_vibrations_per_cm": [1864, 1869, 1870, 2054, 2055, 2112], "bonded_neighbours_Å": {"Pt60": "C66 1.95, 9 Pt at 2.76 to 2.94, W65 2.85", "W65": "C76 2.01, C72 2.01, C74 2.01, C68 2.27, C70 2.28, C66 2.28, Pt55 2.85, Pt56 2.85, Pt60 2.85", "C66": "O67 1.17, Pt60 1.95, W65 2.28"}, "bader_charges_e": {"Pt60": -0.03, "W65": 1.58, "C66": 0.88, "sum over the atoms from the gas": 0.14}, "work_function_eV": 5.66, "dipole_e_Å": 0.09, "other_bonds_since_the_reactants": "Pt55–W65, Pt55–C68, Pt56–W65, Pt56–C70 and Pt60–W65 formed"}, {"state": "the saddle", "is": "a saddle", "energy_eV": -2.72, "lengths_Å": {"W65–C66": 2.75, "C66–Pt60": 1.86}, "imaginary_wavenumber_per_cm": 127, "stiff_vibrations_per_cm": [1857, 1860, 2002, 2039, 2049, 2107], "bonded_neighbours_Å": {"Pt60": "C66 1.86, 9 Pt at 2.79 to 2.94, W65 2.91", "W65": "C76 1.97, C72 2.01, C74 2.01, C70 2.20, C68 2.20, Pt55 2.79, Pt56 2.79, Pt60 2.91", "C66": "O67 1.15, Pt60 1.86"}, "bader_charges_e": {"Pt60": 0.01, "W65": 1.57, "C66": 1.03, "sum over the atoms from the gas": 0.18}, "work_function_eV": 5.74, "dipole_e_Å": 0.05, "other_bonds_since_the_reactants": "Pt55–W65, Pt55–C68, Pt56–W65 and Pt56–C70 formed"}, {"state": "the path's end", "is": "a minimum", "energy_eV": -3.82, "lengths_Å": {"W65–C66": 4.59, "C66–Pt60": 3.48}, "stiff_vibrations_per_cm": [1777, 1871, 1874, 2047, 2068, 2110], "bonded_neighbours_Å": {"Pt60": "W65 2.62, 9 Pt at 2.75 to 2.87", "W65": "C76 2.03, C74 2.05, C72 2.05, C70 2.14, C68 2.14, Pt60 2.62, Pt56 2.77, Pt55 2.77", "C66": "O67 1.18, Pt49 2.07, Pt61 2.10, Pt64 2.10"}, "bader_charges_e": {"Pt60": -0.24, "W65": 1.64, "C66": 0.89, "sum over the atoms from the gas": 0.16}, "work_function_eV": 5.77, "dipole_e_Å": 0.03, "other_bonds_since_the_reactants": "Pt49–C66, Pt55–W65, Pt55–C68, Pt56–W65, Pt56–C70, Pt60–W65, Pt61–C66 and Pt64–C66 formed"}]}, "structures": {"about": "Positions in Å of the reacting groups and the atoms that hold them, with the vacuum along +z. The slab is periodic in its plane, so two bonded atoms may be printed a cell apart. The minima and saddles are r²SCAN+rVV10's.", "the path's start": "Pt49 11.10 6.41 12.78; Pt55 5.55 1.51 13.02; Pt56 4.08 4.05 13.02; Pt60 7.02 4.05 13.02; Pt61 8.35 6.46 12.75; Pt64 9.77 4.00 12.75; W65 5.55 3.20 15.31; C66 7.49 4.33 14.90; O67 8.33 4.82 15.53; C68 5.55 0.97 14.90; O69 5.56 -0.01 15.53; C70 3.61 4.32 14.90; O71 2.77 4.82 15.53; C72 6.91 2.42 16.57; O73 7.66 1.99 17.30; C74 5.55 4.77 16.57; O75 5.55 5.64 17.31; C76 4.19 2.42 16.56; O77 3.43 1.98 17.29", "the saddle": "Pt49 11.10 6.41 12.78; Pt55 5.54 1.49 13.02; Pt56 4.06 4.06 13.02; Pt60 6.99 4.04 13.05; Pt61 8.34 6.46 12.75; Pt64 9.77 3.99 12.75; W65 5.38 3.11 15.29; C66 7.71 4.45 14.72; O67 8.35 4.82 15.61; C68 5.46 0.93 14.93; O69 5.47 -0.08 15.51; C70 3.54 4.26 14.93; O71 2.66 4.78 15.51; C72 6.81 2.43 16.53; O73 7.60 2.07 17.28; C74 5.51 4.68 16.53; O75 5.59 5.55 17.27; C76 4.04 2.34 16.52; O77 3.26 1.88 17.22", "the path's end": "Pt49 11.09 6.40 12.91; Pt55 5.51 1.51 12.99; Pt56 4.06 4.01 12.99; Pt60 6.93 4.00 12.79; Pt61 8.26 6.41 12.88; Pt64 9.68 3.95 12.88; W65 5.78 3.34 15.05; C66 9.68 5.59 14.20; O67 9.65 5.57 15.38; C68 5.35 1.24 15.04; O69 5.13 0.25 15.62; C70 3.75 4.01 15.04; O71 2.79 4.32 15.62; C72 7.62 2.80 15.78; O73 8.61 2.53 16.29; C74 6.24 5.19 15.78; O75 6.50 6.19 16.28; C76 5.11 2.95 16.93; O77 4.68 2.70 17.95"}, "notes_on_the_results": {"doubts": ["The program warned of the electronic state or energy of the lowest product (unconfirmed nonmagnetic state).", "The program warned of the electronic state or energy of the surface before the step (unconfirmed nonmagnetic state).", "The program warned of the electronic state or energy of the path's start (unconfirmed nonmagnetic state).", "The program warned of the electronic state or energy of the saddle (unconfirmed nonmagnetic state).", "The program warned of the electronic state or energy of the path's end (unconfirmed nonmagnetic state)."]}, "run_times": ["search for the step's paths with the learned potential PET-MAD and D3(BJ) (77 atoms): 2,682 s on 16 vCPUs (Intel Xeon).", "first guesses at the step's saddles with the learned potential PET-MAD and D3(BJ) (77 atoms): 470 s on 16 vCPUs (AMD EPYC).", "searches for saddles and their ends with a learned potential, and not DFT, 3 runs (77 atoms): 14 to 189 s each on one shared H100.", "turning groups about their bonds, with no energies: 2 s on 4 vCPUs (AMD EPYC).", "relaxations with a learned potential, and not DFT, 2 runs (77 atoms): 34 to 49 s each on one shared H100.", "checks of the proposed structures with the learned potential PET-MAD and D3(BJ), 2 runs (77 atoms): 15 to 86 s each on 8 vCPUs (AMD EPYC, Intel Xeon).", "r²SCAN+rVV10 relaxation in our DFT code, with the learned potential PET-MAD choosing the steps, 7 runs (64 to 77 atoms): 84 to 1,246 s each on 16 vCPUs (AMD EPYC, Intel Xeon).", "r²SCAN+rVV10 single point in our DFT code, with a search for lower electronic states, 10 runs (64 to 77 atoms): 1,506 to 7,697 s each on 16 vCPUs (AMD EPYC, Intel Xeon).", "r²SCAN+rVV10 relaxation of a molecule in our DFT code, with the learned potential PET-MAD choosing the steps (13 atoms): 55 s on 8 vCPUs (AMD EPYC).", "r²SCAN+rVV10 single point of a molecule in our DFT code, with a search for lower electronic states (13 atoms): 61 s on 8 vCPUs (AMD EPYC).", "r²SCAN+rVV10 search for saddles and their ends in our DFT code, with the learned potential PET-MAD choosing the steps (77 atoms): 11,240 s on 16 vCPUs (Intel Xeon).", "search for the lowest product with the learned potential PET-MAD and D3(BJ) (77 atoms): 300 s on 16 vCPUs (AMD EPYC).", "rev-vdW-DF2 single point in our DFT code, with a search for lower electronic states, 2 runs (64 to 77 atoms): 333 to 792 s each on 16 vCPUs (AMD EPYC, AMD EPYC 9755).", "RPBE single point in our DFT code, with a search for lower electronic states, 2 runs (64 to 77 atoms): 292 to 719 s each on 16 vCPUs (AMD EPYC, AMD EPYC 9755).", "rev-vdW-DF2 single point of a molecule in our DFT code, with a search for lower electronic states (13 atoms): 89 s on 8 vCPUs (AMD EPYC).", "RPBE single point of a molecule in our DFT code, with a search for lower electronic states (13 atoms): 62 s on 8 vCPUs (AMD EPYC).", "rev-vdW-DF2 single points on 3 structures in our DFT code, with a search for lower electronic states (77 atoms): 1,605 s on 16 vCPUs (AMD EPYC).", "RPBE single points on 3 structures in our DFT code, with a search for lower electronic states (77 atoms): 1,578 s on 16 vCPUs (Intel Xeon).", "r²SCAN+rVV10 force constants by finite differences in our DFT code, 4 runs (64 to 77 atoms): 145 to 5,463 s each on 16 vCPUs (AMD EPYC, AMD EPYC 9755).", "r²SCAN+rVV10 force constants by finite differences in our DFT code (13 atoms): 450 s on 8 vCPUs (AMD EPYC)."]}